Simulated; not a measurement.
{"formula": "CsLiSO4", "space_group": "Pnma", "property": "the elastic constants, and the bulk, shear and Young's moduli", "method": {"name": "small strains, starting from the crystal as relaxed in LAK", "program": "VASP 6.6.1", "run_in": "LAK", "as_run": ["VASP strained the relaxed crystal, in LAK."], "in_general": "The cell is strained slightly along each independent direction, its atoms are relaxed, and the elastic constants are read from the stresses, in the ground state's own method and magnetic order. The moduli are Hill's means for a dense polycrystal at 0 K. They say how a perfect crystal gives at first, and nothing of when it yields or breaks. Our DFT code, VASP or ABINIT gives the forces and stresses, and our own scripts fit the constants to them. Outside our DFT code they also relax the atoms, and they correct VASP's stress for its cutoff."}, "notes": ["VASP strained the relaxed crystal, in LAK."], "caution": "Some of these results are doubtful; see the notes after them.", "values": {"bulk_modulus_in_GPa": null, "shear_modulus_in_GPa": null, "Young's_modulus_in_GPa": null}, "structure": {"cell": {"a": 8.614, "b": 5.431, "c": 9.54}, "sites": [["Cs", "4c", 0.0033, 0.25, 0.2184], ["Li", "4c", 0.32, 0.25, 0.9171], ["S", "4c", 0.2094, 0.25, 0.5799], ["O", "4c", 0.0387, 0.25, 0.5778], ["O", "4c", 0.2653, 0.25, 0.7262], ["O", "8d", 0.2305, 0.5282, 0.0073]], "relaxed_in": "LAK", "starting_structure": "a measured one from the Crystallography Open Database"}, "notes_on_the_results": {"notes": ["Stiffness: a strain of about 1% moves atoms by up to 0.28 Å, too far for the stresses to be taken as linear in it, so there are no reliable elastic constants. The crystal is very soft along that motion, or unstable. Atoms of the site O2 move furthest, one of them roughly along b, under the strain ε₁ = +1%, ε₄ = +1.5% (x along a and y in the plane of a and b).", "A linear fit to the stresses all the same gives, in GPa, C₁₁ = 35.0, C₁₂ = 19.7, C₁₃ = 28.9, C₂₂ = 78.9, C₂₃ = 37.8, C₃₃ = 82.6, C₄₄ = 13.1, C₅₅ = 18.4, C₆₆ = 12.9 (atoms relaxed under strains of about 1%, x along a and y in the plane of a and b). Hill's mean of those gives a bulk modulus of 36.4 GPa and a shear modulus of 15.4 GPa. These numbers may be far off, and don't count as results."]}, "run_times": {"this_calculation": ["The learned potential PET-OMat, finite-difference Hessian to precondition DFT's relaxation, 6 runs (28 atoms): 15 to 16 s each on 4 vCPUs (AMD EPYC), summing to 93 s.", "VASP, LAK relaxation in a fixed cell for the elastic constants, 6 runs (28 atoms, 54 k-points): from 30 min (9 steps) to 2.1 h (17 steps) on 16 vCPUs, summing to 6.1 h.", "Together these used 98 vCPU-hours."]}}